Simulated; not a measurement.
{"formula": "BeZnSn2As4", "space_group": "I-4", "property": "surface energy and band edges", "of": {"face": "(1 0 1)", "terminations": ["half a plane of Zn, with As at 0.42 Å beneath it as cut", "half a plane of Zn, with As at 0.69 Å beneath it as cut"]}, "method": {"name": "r²SCAN on a slab, with HSE06 for the band edges that are marked so", "program": "dft", "known_error": "In our tests on ten faces, ionisation energies were on average 0.4 eV off in HSE06 and 0.8 in r²SCAN, and up to 1.1 and 1.7 too low (MgO), and seven faces' affinities 0.3 and 0.4 eV off on average, and up to 0.9 and 1.2; the surface energy is untested."}, "notes": ["The band edges given are the crystal's own.", "The surface stress is rough: in our test on one face of a metal, it went from 0.8 to 1.9 N/m with the mesh and the thickness.", "The cut leaves half of one plane on each side, and a face that ends in a whole plane can have very different values.", "The cut breaks 5.4 Zn–As (2.45 Å), 2.7 Be–As (2.28 Å) and 2.7 Sn–As (2.63 Å) bonds per nm², for the two new faces together.", "The slab's two sides differ, so its energy and stress are their means, and any pair of numbers is in the order of the terminations.", "The slab is bare and stoichiometric. A learned potential (PET-OMat) chose its cut and starting positions, from which r²SCAN relaxed it, with its middle held. A reconstruction may have been missed.", "The remaining notes are on the crystal's structure and ground state.", "With spin–orbit coupling a gap in r²SCAN is usually too narrow, so it needn't be nearer the real one than the gap without."], "caution": "Some of these results are doubtful; see the notes after them.", "values": {"mean_surface_energy_J_per_m2": 0.83, "ionisation_energy_eV": [4.87, 4.85], "electron_affinity_eV": [4.07, 4.05], "ionisation_energy_hse06_eV": [5.03, 4.92], "electron_affinity_hse06_eV": [3.88, 3.76], "work_function_eV": [4.88, 4.86], "mean_tensile_surface_stress_averaged_over_directions_N_per_m": 1.0, "outer_atoms_move_out_from_slab_middle_A": [{"Zn": -0.88}, {"Zn": -0.79}]}, "structure": {"cell": {"a": 5.73, "c": 11.554}, "sites": [["Be", "2a", 0, 0, 0], ["Zn", "2c", 0, 0.5, 0.25], ["Sn", "2b", 0, 0, 0.5], ["Sn", "2d", 0, 0.5, 0.75], ["As", "8g", 0.2119, 0.2362, 0.1197]], "relaxed_in": "r²SCAN", "starting_structure": "a calculated one from the Open Quantum Materials Database", "slab": {"atoms": 64, "thickness_A": 20.5, "surface_cell": {"a": 7.06, "b": 10.75, "gamma": 102.9}}}, "ground_state": {"method": "r²SCAN", "program": "dft", "energy_above_hull_meV_per_atom": 5, "magnetic_order": "none"}, "notes_on_the_results": {"notes": ["Relaxing forms new As–As bonds of 2.50 Å.", "It moves As atoms by up to 1.4 Å, so the values are of a face that has rearranged, and may no longer end as it was cut.", "The slab has no gap, because its faces have states of their own or charge passes between them. Moments or a larger reconstruction could open a gap and lower the energy.", "HSE06 was run on a mesh that is coarse for a slab with no gap, so its band edges are less sure.", "The values leave out spin–orbit coupling, which takes the crystal's gap from 0.80 to 0.69 eV, and can move both band edges.", "Another cut of this face, which the learned potential puts about as low or lower, wasn't calculated to the end or failed a check.", "The remaining notes are on the crystal's structure and ground state.", "At its size, the gap in r²SCAN is typically 20 to 40% too narrow, by our tests, and can be under half the real one."]}, "run_times": {"this_property": ["The learned potential PET-OMat, first guess at the structure, which DFT may not use (8 atoms): 14 s on 4 vCPUs (Intel Xeon).", "The learned potential PET-OMat, screening and relaxations of candidate slabs, 3 runs (at most 128 atoms): from 54 s (1 face) to 4.5 min (14 faces) on 16 vCPUs (Intel Xeon), summing to 6.4 min.", "r²SCAN single point, 28 runs: from 15 s (16 atoms, 84 k-points) to 9.2 min (112 atoms, 24 k-points, cell with vacuum) on 16 vCPUs (AMD EPYC), summing to 51 min.", "r²SCAN single point, 3 runs (8 atoms): from 19 s (168 k-points) to 22 s (150 k-points) on 4 vCPUs (AMD EPYC), summing to 60 s.", "r²SCAN relaxation in a fixed cell, 7 runs (cell with vacuum): from 53 s (48 atoms, 8 k-points, 5 steps) to 4.7 min (64 atoms, 24 k-points, 7 steps) on 16 vCPUs (AMD EPYC), summing to 16 min.", "r²SCAN single point with band energies, 2 runs (cell with vacuum): 2.3 min (56 atoms, 12 k-points, bands at 17 k-points) and 3.2 min (64 atoms, 15 k-points, bands at 22 k-points) on 16 vCPUs (AMD EPYC).", "r²SCAN single point with band energies, 2 runs (8 atoms, bands at 1 k-point): 6 s (75 k-points) and 8 s (5×5×5 k-mesh) on 4 vCPUs (AMD EPYC).", "HSE06 single point with band energies (8 atoms, 75 k-points, bands at 2 k-points): 22 s on 16 vCPUs (AMD EPYC).", "HSE06 single point, 3 runs (6 k-points, cell with vacuum): from 33 min (40 atoms) to 81 min (48 atoms) on 16 vCPUs (AMD EPYC), summing to 2.8 h.", "Together these used 66 vCPU-hours.", "These runs were for 6 cuts of its faces together."]}}